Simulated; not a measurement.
{"conductor": "Cu (fcc)", "boundary": "Σ13 (320)[001] symmetric tilt boundary", "disorientation_deg": 22.6, "guest": "O", "series": ["The resistance that guests add to the Σ13 (320)[001] symmetric tilt boundary of Cu (fcc)", "The resistance that O adds to conductors' grain boundaries"], "method": "Landauer transmission at zero bias between two semi-infinite perfect crystals, from plane-wave PAW DFT in our DFT code, in r²SCAN, PBEsol and LAK (the meta-GGA of Lebeda, Aschebrock and Kümmel), all on one structure. The junction's potential comes from a slab of 99 atoms, with about 15 Å or more of each crystal, k-points that span 38 Å or more, a Gaussian smearing of 0.1 eV and no search for lower electronic states. Each crystal's potential comes from a bulk run of its own. The plane waves fade out smoothly around 540 eV in r²SCAN, 510 eV in PBEsol and 570 eV in LAK. The conductance per area, G, is averaged over the electrons' energies at 300 K, with the atoms at rest, and is summed over 264 inequivalent k-points in r²SCAN, which the program refined. With G₁ and G₂ the perfect crystals' ballistic conductances, the specific resistance is 1/G − (1/G₁ + 1/G₂)/2, a formula that takes the arriving electrons' directions to be randomised. 1 fΩ m² is 10⁻¹⁵ Ω m². Those sizes and methods are of the cell with 4.34 guests per nm². The clean boundary has the same cutoffs, in its own repeat.", "structure_found_by": "The clean boundary is flat, ordered and at 0 K. 3,648 trials on interatomic potentials, ranked by the learned potential PET-MAD, proposed its forms. r²SCAN relaxed the best in a periodic bicrystal, whose boundaries are about 13 Å apart, and this is the lowest that ended soundly, or the simplest that ties with it. It was then set between two perfect crystals at r²SCAN's lattice, which were held at the offset of that bicrystal's grains, and r²SCAN relaxed the 19 Å between them again, in a slab with about 7 Å or more of each. At 1.45 guests per nm², a learned potential proposed the guest's sites, r²SCAN relaxed 6 of them, and the lowest sound one was taken. Each denser cell starts from that site in a smaller repeat, with no new search, so it needn't be the lowest form at its coverage, and whether it would form wasn't calculated. Every cell was relaxed as a bicrystal with guests at one of its two boundaries, whose grains could part and slide, and then between perfect crystals as the clean one was. The guests are an ordered array, and not a random one. The dilute guest had no moment over 0.1 μB, so no cell has spin.", "tests": "On 15 ordered grain boundaries in 11 conductors, 25 Å of each crystal in the slab changed the resistance by at most 0.5%. Relaxing a region about 10 Å thicker around each of those boundaries changed its resistance by at most 2%. As a second code, SIESTA with TBtrans repeated 200 of our smaller ordered boundaries in PBEsol, on the same structures and by the same formula. Of those, 95 had a guest, and 183 were drawn at random. It gave no result on 2 more. Our DFT code's whole resistance differed from SIESTA's by a median 1.3%, and by at most 20%. In seven null tests, in which the guest was the host's own atom in a shaken supercell, the resistance came within 1.5% of the clean boundary's, and our margin for a real change is twice that. Without the refined run, what the guests add in the main method moved by a median 0.2% of the clean boundary's resistance, and by at most 3%, in 51 cells of 19 cases. A null test at copper's coherent twin was then 3.6% off, so without that run the margin is 7% at a boundary that reflects under a tenth.", "lab_check": "We found no usable measurement of what a known amount of an impurity adds to a boundary's resistance. On elemental metals' clean boundaries this method missed its lab check, as in earlier studies, since real polycrystals resisted up to several times as much.", "the_dilute_site": {"about": "In r²SCAN, PBEsol and RPBE, on r²SCAN's structures, scaled to each method's lattice, at a fixed length and at 0 K. A negative energy favours the boundary over the guest's lowest site in the bulk. In 20 tests, twice the area moved such an energy by about 0.04 eV on average (3 to 6% of the mean size), and by 0.2 eV at most. The lab check above isn't of these energies.", "sort": "an added atom", "distance_from_the_boundary's_plane_A": 0.0, "segregation_energy_eV": {"r²SCAN": -1.14, "PBEsol": -1.16, "RPBE": -0.95}}, "by_coverage": [{"guests_per_nm2": 1.45, "guests'_spacing_along_their_rows_and_between_those_A": [8.4, 8.2], "doubts": ["Some of these results are doubtful; see the notes after them."], "results": {"r²SCAN": {"specific_resistance_fOhm_m2": 0.282, "conductance_per_fOhm_m2": 0.8773, "perfect_crystal's_ballistic_conductance_per_fOhm_m2": 1.17, "percent_of_channels_reflected": 24.7, "program's_estimate_of_the_k_sum's_error_in_the_conductance_percent": 0.4}, "PBEsol": {"specific_resistance_fOhm_m2": 0.278, "conductance_per_fOhm_m2": 0.8803, "perfect_crystal's_ballistic_conductance_per_fOhm_m2": 1.17, "percent_of_channels_reflected": 24.5, "program's_estimate_of_the_k_sum's_error_in_the_conductance_percent": 0.3}, "LAK": {"specific_resistance_fOhm_m2": 0.286, "conductance_per_fOhm_m2": 0.872, "perfect_crystal's_ballistic_conductance_per_fOhm_m2": 1.16, "percent_of_channels_reflected": 24.9, "program's_estimate_of_the_k_sum's_error_in_the_conductance_percent": 0.4}}, "clean_boundary's_specific_resistance_fOhm_m2": {"r²SCAN": 0.117, "PBEsol": 0.116, "LAK": 0.12}, "added_resistance_fOhm_m2": {"r²SCAN": 0.164, "PBEsol": 0.163, "LAK": 0.166}, "added_as_percent_of_the_clean": {"r²SCAN": 140, "PBEsol": 140, "LAK": 138}, "agreement": "All 3 methods with a value have it raise the resistance, by 138% to 140%.", "in_r²SCAN": {"guest's_neighbours_within_1.25_times_its_shortest_bonds_A": {"Cu": [2.04, 2.04, 2.07, 2.07, 2.09, 2.09]}, "widening_over_the_clean_boundary_A": 0.08, "grains'_slide_from_the_start_A": 0.0, "largest_change_in_a_distance_under_3.5_A_from_the_start_A": 0.04, "guest's_Bader_charge_e": -1.14}, "notes_on_the_results": {"doubts": ["In r²SCAN and PBEsol and LAK this cell or the clean one lacks the second, refined self-consistent run, so their difference is less sure."]}}, {"guests_per_nm2": 4.34, "guests'_spacing_along_their_rows_and_between_those_A": [3.6, 6.4], "doubts": ["Some of these results are doubtful; see the notes after them."], "results": {"r²SCAN": {"specific_resistance_fOhm_m2": 0.74, "conductance_per_fOhm_m2": 0.6259, "perfect_crystal's_ballistic_conductance_per_fOhm_m2": 1.17, "percent_of_channels_reflected": 46.3, "program's_estimate_of_the_k_sum's_error_in_the_conductance_percent": 0.6}, "PBEsol": {"specific_resistance_fOhm_m2": 0.714, "conductance_per_fOhm_m2": 0.6369, "perfect_crystal's_ballistic_conductance_per_fOhm_m2": 1.17, "percent_of_channels_reflected": 45.4, "program's_estimate_of_the_k_sum's_error_in_the_conductance_percent": 0.6}, "LAK": {"specific_resistance_fOhm_m2": 0.759, "conductance_per_fOhm_m2": 0.6178, "perfect_crystal's_ballistic_conductance_per_fOhm_m2": 1.16, "percent_of_channels_reflected": 46.9, "program's_estimate_of_the_k_sum's_error_in_the_conductance_percent": 0.6}}, "clean_boundary's_specific_resistance_fOhm_m2": {"r²SCAN": 0.117, "PBEsol": 0.116, "LAK": 0.12}, "added_resistance_fOhm_m2": {"r²SCAN": 0.622, "PBEsol": 0.598, "LAK": 0.638}, "added_as_percent_of_the_clean": {"r²SCAN": 530, "PBEsol": 516, "LAK": 531}, "agreement": "All 3 methods with a value have it raise the resistance, by 516% to 531%.", "in_r²SCAN": {"guest's_neighbours_within_1.25_times_its_shortest_bonds_A": {"Cu": [1.96, 1.98, 2.0, 2.0, 2.09]}, "widening_over_the_clean_boundary_A": 0.31, "grains'_slide_from_the_start_A": 0.39, "largest_change_in_a_distance_under_3.5_A_from_the_start_A": 0.83, "guest's_Bader_charge_e": -1.12}, "notes_on_the_results": {"doubts": ["From its start at the searched site the grains slid by 0.4 Å, and neighbours' distances changed by up to 0.8 Å. So the boundary has changed its form, and the added resistance includes that.", "In r²SCAN and PBEsol and LAK this cell or the clean one lacks the second, refined self-consistent run, so their difference is less sure."]}}], "the_boundary": {"about": "In r²SCAN, for the clean boundary in the periodic bicrystal. A bond joins atoms within 3.05 Å. An atom is disturbed if its neighbours lie, as a root mean square, over a tenth of the shortest bond from their places in either grain.", "lattice_constants_A": [3.576, 3.576, 3.576], "energy_J_m2": 0.842, "excess_volume_A3_per_A2": 0.23, "repeat's_area_A2": 23.0, "the_boundary's_plane_is": "a mirror", "disturbed_atoms_per_nm2": 34.7, "net_bonds_missing_per_nm2": 13.0, "shortest_distances_A": {"bicrystal": {"Cu–Cu": 2.27}, "bulk": {"Cu–Cu": 2.53}}}, "structure_at_4.34_guests_per_nm2": {"guest's_place_among_the_atoms_between_counted_from_0": 20, "repeat_in_the_plane_A": [[3.5757, 0.0, 0.0], [1.7878, 6.4461, 0.0]], "lower_crystal": {"fills_the_heights_below_A": 3.119, "vectors_A": [[-3.5757, 0.0, 0.0], [-1.7878, -6.4461, 0.0], [0.0, 2.4793, 0.4959]], "atoms_A": [["Cu", 0.0, 0.0, 6.342]]}, "atoms_between_A": [["Cu", 1.788, 4.466, 3.366], ["Cu", 3.576, 0.497, 3.867], ["Cu", 3.576, 2.981, 4.35], ["Cu", 3.576, 5.462, 4.864], ["Cu", 1.788, 1.493, 5.344], ["Cu", 1.788, 3.975, 5.84], ["Cu", 0.0, 0.002, 6.361], ["Cu", 3.576, 2.491, 6.817], ["Cu", 3.576, 4.964, 7.359], ["Cu", 1.788, 0.996, 7.824], ["Cu", 1.788, 3.493, 8.317], ["Cu", 1.788, 5.946, 8.871], ["Cu", 3.576, 2.014, 9.258], ["Cu", 3.576, 4.474, 9.885], ["Cu", 1.788, 0.485, 10.308], ["Cu", 1.788, 2.994, 10.777], ["Cu", 1.788, 5.525, 11.438], ["Cu", 3.576, 1.541, 11.625], ["Cu", 3.576, 3.883, 12.392], ["Cu", 1.788, 0.483, 12.878], ["O", 1.788, 4.335, 13.16], ["Cu", 3.576, 1.851, 13.999], ["Cu", 1.788, 5.876, 14.371], ["Cu", 1.788, 3.36, 14.884], ["Cu", 1.788, 0.884, 15.408], ["Cu", 3.576, 4.866, 15.898], ["Cu", 3.576, 2.394, 16.406], ["Cu", 1.788, 6.339, 16.875], ["Cu", 1.788, 3.856, 17.368], ["Cu", 1.788, 1.38, 17.891], ["Cu", 3.576, 5.348, 18.374], ["Cu", 3.576, 2.873, 18.878], ["Cu", 3.576, 0.392, 19.364], ["Cu", 1.788, 4.359, 19.859], ["Cu", 1.788, 1.884, 20.367], ["Cu", 3.576, 5.851, 20.854], ["Cu", 3.576, 3.371, 21.356], ["Cu", 3.576, 0.888, 21.848], ["Cu", 1.788, 4.855, 22.341]], "upper_crystal": {"fills_the_heights_above_A": 22.591, "vectors_A": [[3.5757, 0.0, 0.0], [1.7878, 6.4461, 0.0], [0.0, -2.4793, 0.4959]], "atoms_A": [["Cu", 0.0, 0.394, 19.368]]}}, "run_times": ["r²SCAN relaxation between two leads, in our DFT code (66 atoms): 12 s on one H200.", "r²SCAN relaxation of a bicrystal and its third vector, in our DFT code, 2 runs (150 to 151 atoms): 11 to 22 s each on one H100.", "r²SCAN relaxation between two leads, in our DFT code, 2 runs (67 to 199 atoms): 17 to 43 s each on one H100.", "r²SCAN transmission in our DFT code, 3 runs (98 to 295 atoms): 46 to 630 s each on one H100.", "PBEsol transmission in our DFT code, 3 runs (98 to 295 atoms): 39 to 441 s each on one H100.", "LAK transmission in our DFT code, 2 runs (99 to 295 atoms): 46 to 865 s each on one H100.", "LAK transmission in our DFT code (98 atoms): 562 s on 32 vCPUs (AMD EPYC).", "r²SCAN relaxation of a bicrystal and its third vector, in our DFT code, 2 runs (50 to 51 atoms): 115 to 193 s each on 16 vCPUs (Intel Xeon)."]}